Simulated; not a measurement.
{"material": "Im-3m Ta(110) on Pbcn Mo₂C(010)", "family": "joints between two conductors", "design": {"substrate": "Mo2C", "film": "Ta", "fit": 1}, "method": "One abrupt interface between two stoichiometric slabs in vacuum, at 0 K, with the film strained to the substrate. Indices are on the axes of each space group's standard setting. Each crystal was relaxed beforehand in r²SCAN+rVV10 in VASP. The learned potential PET-MAD ranked its faces and endings, and with D3 chose the arrangement, and but for magnetic metals and some other magnets set the film's thinning and inner displacements and each slab's far face, which DFT holds as they are. r²SCAN+rVV10 in our DFT code (PAW, 480 eV, dipole correction) relaxed up to 6 Å on each side of the interface, and the same atoms of each slab alone, for up to three pairs of endings. The values are those of the pair with the highest work of separation less the cost of its two cuts, which is the potential's less what the bare slabs gain in DFT.", "check_against_measurements": {"summary": "The works were compared with published values for 30 pairs. The 6 pairs of solid elements, whose values rest on estimated surface energies, were 0.27 J/m² off (root mean square), but the 24 of a metal on a carbide, nitride or boride, mostly measured as liquid drops and then raised by 28% (the median by which the solid metals' calculated surface energies exceed their liquids' measured surface tensions), were 1.3 J/m² too high on average, and their differences hardly beat predicting none (1.15 against 1.26 J/m²). The work functions of 41 faces, nearly all of elements, were 0.31 eV off, and 0.11 eV too low on average. Works between other compounds, and the distance, are unchecked. About a fifth of the library was added after this comparison: most of its magnets, ordered alloys and semimetals, every crystal of over 24 atoms, and those with Pr, Nd or a noble gas.", "properties": {"work of separation": {"bar": "missed, with an error in a change of 1.18 J/m², against a bar of 0.45 and 1.44 for predicting no change", "least_change_taken_as_resolved": "1.45 J/m²"}, "contact potential": {"bar": "missed, with an error in a change of 0.41 eV, against a bar of 0.30 and 0.82 for predicting no change", "least_change_taken_as_resolved": "0.45 eV"}}}, "warnings": ["Nothing tests how far the two crystals would react in time, or whether this interface could be grown. Other faces, endings or oxygen contents can give very different values."], "substrate": {"formula": "Mo2C", "space_group": "Pbcn", "lattice_lengths_A": [4.721, 6.046, 5.207], "face": "(010)", "cells_in_the_ending": 1, "outer_planes_before_relaxing": "Mo₂C, Mo₂C at 1.5 Å", "on_the_relaxed_bare_face": "each element's outermost atom lies at a depth of 0.0 Å for C and 0.2 Å for Mo", "bare_work_function_eV": 4.42}, "film": {"formula": "Ta", "space_group": "Im-3m", "lattice_lengths_A": [3.294, 3.294, 3.294], "face": "(110)", "cells_in_the_ending": 1, "outer_planes_before_relaxing": "Ta, Ta at 2.3 Å", "note": "The lattice lengths are the unstrained crystal's, and the bare levels the strained film's.", "bare_work_function_eV": 5.02}, "fit": "10 cells of Ta(110) on 3 of Mo₂C(010), with [3-31] along [10-1], in 73.7 Å² and 122 atoms; the film is strained by −0.7% and −3.2% in the plane and +2.3% along its normal", "values": {"work_of_separation_J_per_m2": 5.16, "shortest_distance_across_A": 2.12, "contact_potential_eV": 0.6}, "standard_errors": {"work_of_separation_J_per_m2": 0.1, "contact_potential_eV": 0.12, "shortest_distance_across_A": 0.01}, "definitions": {"work_of_separation_J_per_m2": "The energy to part the interface into two relaxed slabs, with the film still strained.", "shortest_distance_across_A": "The shortest distance between an atom of the substrate and one of the film.", "contact_potential_eV": "The film's work function less the substrate's, on the bare faces that join.", "standard_errors": "Rough allowances for tied endings, a field in a slab, charge in r²SCAN's bands or a semimetal's gap on the k-mesh. They aren't statistical, and leave out the method's own error."}, "search": ["the learned potential PET-MAD, with D3's dispersion, relaxed 32 placings of 2 pairs of endings, and has a work of separation of 5.26 J/m² for this one", "Mo₂C ends, before relaxing and in one cell of its face, in Mo₂C, Mo₂C at 1.5 Å"], "other_endings": ["in the same DFT with Mo₂C ending in another arrangement of the same planes, which ranks 0.17 J/m² behind: contact potential +0.84 eV and work of separation 4.95 J/m², with a bare work function of 4.18 eV for Mo₂C and Ta–C nearest across (its joined cell's furthest atom, of Mo, moved 0.21 Å)", "another pair of endings ties with the first, in this ranking or in the potential's alone, so its values could have come first"], "bonding": "shortest distance across 2.12 Å (Ta–C, the film's atom first); contacts within 1.17 times their covalent radii and 0.7 Å of both atoms' shortest: Ta–C 5.4 per nm² at 2.12–2.27 Å, Ta–Mo 19.0 per nm² at 2.56–3.22 Å", "structure": {"cell_A": [[4.721, 5.207, 0.0], [-9.442, 5.207, 0.0], [0.0, 0.0, 35.84]], "symbols": "Mo Mo C C Mo Mo Mo Mo C C Mo Mo Mo Mo C C Mo Mo Mo Mo C C Mo Mo Mo Mo C C Mo Mo Mo Mo C C Mo Mo Mo Mo C C Mo Mo Mo Mo C C Mo Mo Mo Mo C C Mo Mo Mo Mo C C Mo Mo Mo Mo C C Mo Mo Mo Mo C C Mo Mo Ta Ta Ta Ta Ta Ta Ta Ta Ta Ta Ta Ta Ta Ta Ta Ta Ta Ta Ta Ta Ta Ta Ta Ta Ta Ta Ta Ta Ta Ta Ta Ta Ta Ta Ta Ta Ta Ta Ta Ta Ta Ta Ta Ta Ta Ta Ta Ta Ta Ta", "substrate_atoms": 72, "positions_from_the_learned_potential_A": [[-8.05, 4.79, 7.07], [-1.38, 8.23, 7.07], [-2.36, 6.51, 6.85], [-4.72, 9.11, 8.38], [-3.51, 7.4, 8.45], [-1.21, 5.62, 8.44], [-1.2, 8.22, 9.9], [-8.25, 4.8, 9.9], [-4.72, 6.51, 9.93], [-2.36, 9.11, 11.44], [-1.15, 5.62, 11.44], [-3.57, 7.4, 11.45], [-8.29, 4.81, 12.9], [-1.16, 8.22, 12.93], [-2.36, 6.51, 12.92], [-4.72, 9.11, 14.38], [-3.51, 7.38, 14.46], [-1.17, 5.65, 14.45], [-1.21, 8.26, 15.95], [-8.27, 4.79, 15.86], [-4.73, 6.49, 15.92], [-2.56, 9.18, 17.48], [-1.39, 5.77, 17.39], [-3.51, 7.38, 17.4], [1.39, 4.79, 7.07], [-6.1, 8.23, 7.07], [-7.08, 6.51, 6.85], [0.0, 3.91, 8.38], [1.21, 2.19, 8.45], [-5.93, 5.62, 8.44], [-5.92, 8.22, 9.9], [1.2, 4.8, 9.9], [-0.0, 1.3, 9.93], [2.36, 3.9, 11.44], [-5.88, 5.62, 11.44], [1.15, 2.19, 11.45], [1.16, 4.8, 12.93], [-5.87, 8.21, 12.9], [-7.08, 6.51, 12.9], [-0.01, 3.92, 14.45], [1.2, 2.21, 14.42], [-5.92, 5.61, 14.42], [-5.9, 8.23, 15.85], [1.21, 4.77, 15.94], [0.01, 1.32, 15.92], [2.54, 3.85, 17.46], [-6.04, 5.62, 17.27], [1.33, 2.2, 17.27], [-3.33, 4.79, 7.07], [-1.38, 3.02, 7.07], [-2.36, 1.3, 6.85], [-4.72, 3.91, 8.38], [-3.51, 2.19, 8.45], [3.51, 5.62, 8.44], [-1.2, 3.01, 9.9], [-3.53, 4.8, 9.9], [-0.0, 6.51, 9.93], [-2.36, 3.9, 11.44], [3.57, 5.62, 11.44], [-3.57, 2.19, 11.45], [-3.55, 4.79, 12.94], [-1.17, 3.03, 12.94], [-2.36, 1.31, 12.92], [-4.72, 3.89, 14.46], [-3.55, 2.17, 14.45], [3.51, 5.64, 14.46], [-1.17, 3.06, 15.98], [-3.55, 4.76, 15.98], [0.0, 6.51, 16.0], [-2.35, 3.9, 17.53], [3.51, 5.64, 17.39], [-3.32, 2.04, 17.38], [0.97, 1.32, 28.99], [0.02, 2.62, 26.72], [0.96, 1.31, 24.32], [-0.01, 2.62, 21.93], [0.97, 1.25, 19.66], [1.91, 3.92, 28.99], [0.96, 5.22, 26.72], [1.91, 3.91, 24.32], [0.98, 5.22, 21.97], [1.87, 4.0, 19.45], [-1.87, 1.32, 28.99], [-2.81, 2.62, 26.72], [-1.87, 1.31, 24.32], [-2.86, 2.64, 21.93], [-1.89, 1.32, 19.79], [-0.92, 3.92, 28.99], [-1.87, 5.22, 26.72], [-0.93, 3.91, 24.32], [-1.82, 5.19, 21.93], [-0.94, 3.8, 19.31], [0.02, 6.52, 28.99], [-0.92, 7.82, 26.72], [0.02, 6.52, 24.32], [-0.95, 7.82, 21.97], [0.02, 6.52, 19.66], [-3.75, 3.92, 28.99], [-4.7, 5.22, 26.72], [-3.76, 3.91, 24.32], [-4.68, 5.21, 21.93], [-3.74, 4.04, 19.29], [-2.81, 6.52, 28.99], [-3.76, 7.82, 26.72], [-2.82, 6.52, 24.32], [-3.79, 7.86, 21.94], [-2.8, 6.5, 19.8], [-6.59, 3.92, 28.99], [-7.53, 5.22, 26.72], [-6.59, 3.91, 24.32], [-7.5, 5.22, 21.93], [-6.56, 3.82, 19.45], [-5.64, 6.52, 28.99], [-6.59, 7.82, 26.72], [-5.65, 6.52, 24.32], [-6.63, 7.82, 21.93], [-5.66, 6.58, 19.66], [-4.7, 9.13, 28.99], [3.8, 5.22, 26.72], [-4.7, 9.12, 24.32], [3.82, 5.18, 21.94], [-4.7, 9.12, 19.38]], "relaxed_positions_A": [[-8.05, 4.79, 7.07], [-1.38, 8.23, 7.07], [-2.36, 6.51, 6.85], [-4.72, 9.11, 8.38], [-3.51, 7.4, 8.45], [-1.21, 5.62, 8.44], [-1.2, 8.22, 9.9], [-8.25, 4.8, 9.9], [-4.72, 6.51, 9.93], [-2.36, 9.11, 11.44], [-1.15, 5.62, 11.44], [-3.57, 7.4, 11.45], [-8.26, 4.78, 12.94], [-1.18, 8.23, 12.96], [-2.36, 6.51, 12.91], [-4.72, 9.11, 14.42], [-3.51, 7.39, 14.45], [-1.18, 5.62, 14.45], [-1.17, 8.27, 16.0], [-8.27, 4.79, 15.91], [-4.7, 6.51, 15.93], [-2.51, 9.18, 17.52], [-1.36, 5.75, 17.39], [-3.52, 7.41, 17.46], [1.39, 4.79, 7.07], [-6.1, 8.23, 7.07], [-7.08, 6.51, 6.85], [0.0, 3.91, 8.38], [1.21, 2.19, 8.45], [-5.93, 5.62, 8.44], [-5.92, 8.22, 9.9], [1.2, 4.8, 9.9], [-0.0, 1.3, 9.93], [2.36, 3.9, 11.44], [-5.88, 5.62, 11.44], [1.15, 2.19, 11.45], [1.18, 4.79, 12.96], [-5.91, 8.23, 12.94], [-7.08, 6.51, 12.91], [-0.0, 3.91, 14.47], [1.2, 2.21, 14.43], [-5.92, 5.6, 14.43], [-5.89, 8.22, 15.91], [1.17, 4.74, 16.0], [-0.01, 1.3, 15.93], [2.5, 3.84, 17.5], [-6.03, 5.64, 17.31], [1.31, 2.17, 17.31], [-3.33, 4.79, 7.07], [-1.38, 3.02, 7.07], [-2.36, 1.3, 6.85], [-4.72, 3.91, 8.38], [-3.51, 2.19, 8.45], [3.51, 5.62, 8.44], [-1.2, 3.01, 9.9], [-3.53, 4.8, 9.9], [-0.0, 6.51, 9.93], [-2.36, 3.9, 11.44], [3.57, 5.62, 11.44], [-3.57, 2.19, 11.45], [-3.53, 4.77, 12.97], [-1.19, 3.03, 12.97], [-2.36, 1.3, 12.91], [-4.72, 3.9, 14.47], [-3.54, 2.19, 14.44], [3.52, 5.62, 14.45], [-1.19, 3.03, 15.99], [-3.53, 4.78, 15.99], [-0.0, 6.51, 15.97], [-2.35, 3.9, 17.59], [3.52, 5.6, 17.45], [-3.36, 2.05, 17.38], [0.97, 1.32, 29.04], [0.02, 2.61, 26.77], [0.96, 1.31, 24.37], [0.01, 2.63, 21.98], [0.95, 1.26, 19.68], [1.91, 3.92, 29.04], [0.97, 5.22, 26.77], [1.91, 3.91, 24.37], [0.98, 5.21, 22.0], [1.9, 4.0, 19.54], [-1.86, 1.32, 29.04], [-2.81, 2.61, 26.77], [-1.87, 1.31, 24.37], [-2.85, 2.63, 21.97], [-1.91, 1.34, 19.79], [-0.92, 3.92, 29.04], [-1.87, 5.22, 26.77], [-0.92, 3.91, 24.37], [-1.83, 5.19, 21.98], [-0.93, 3.79, 19.36], [0.02, 6.52, 29.04], [-0.92, 7.82, 26.77], [0.02, 6.52, 24.37], [-0.94, 7.82, 22.0], [0.02, 6.52, 19.61], [-3.75, 3.92, 29.04], [-4.7, 5.22, 26.77], [-3.76, 3.91, 24.37], [-4.69, 5.2, 21.97], [-3.75, 4.04, 19.34], [-2.81, 6.52, 29.04], [-3.75, 7.82, 26.77], [-2.81, 6.52, 24.37], [-3.78, 7.84, 21.99], [-2.77, 6.48, 19.8], [-6.58, 3.92, 29.04], [-7.53, 5.22, 26.77], [-6.59, 3.91, 24.37], [-7.51, 5.21, 21.99], [-6.58, 3.83, 19.54], [-5.64, 6.52, 29.04], [-6.59, 7.82, 26.77], [-5.65, 6.52, 24.37], [-6.62, 7.82, 21.99], [-5.63, 6.57, 19.67], [-4.7, 9.13, 29.04], [3.8, 5.22, 26.77], [-4.7, 9.12, 24.37], [3.81, 5.19, 21.99], [-4.7, 9.12, 19.44]], "largest_force_eV_per_A": 0.06}, "run_times": ["structure search with the learned potential PET-MAD and D3 (122 atoms): 171 s on 16 vCPUs (AMD EPYC).", "r²SCAN+rVV10 relaxation of a slab in our DFT code, 5 runs (50 to 122 atoms): 54 to 470 s each on 16 vCPUs (Intel Xeon).", "r²SCAN+rVV10 single point of a slab in our DFT code, 2 runs (122 atoms): 187 to 342 s each on 60 vCPUs (Intel Xeon).", "r²SCAN+rVV10 single point of a slab in our DFT code, 3 runs (50 to 72 atoms): 85 to 163 s each on 16 vCPUs (Intel Xeon)."]}